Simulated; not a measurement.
{"formula": "Nb3Fe8Ir", "space_group": "R3m", "property": "electric field gradients and quadrupole couplings", "method": {"name": "r²SCAN", "program": "dft", "known_error": "These runs use the DFT code's usual PAW data, as the ground state did."}, "notes": ["The gradients are for atoms at rest. Vzz is the tensor's principal value of largest size. A coupling is the size of eQVzz/h, for the isotope's tabulated quadrupole moment Q (Stone, IAEA, INDC(NDS)-0833, 2021). A site's number counts its element's sites in the structure's order.", "Spin–orbit coupling is left out, which can move the gradients at and beside Ir. In our tests it moved some heavy elements' by next to nothing, and Bi's in Bi₂Se₃ by over half.", "The gradients are those of the magnetic state, whose order, uneven filling of the orbitals or slight distortion can give a site a gradient or an asymmetry that the structure's symmetry forbids. Where it makes a site's atoms differ, the largest is given. An NQR line leaves out the hyperfine field of that order, which would split it.", "The remaining notes are on the crystal's structure and ground state.", "r²SCAN puts the magnetic metals Cr, Fe and Co too low in energy beside many of their compounds, so one that has been made can seem unstable, most of all where that element is among its competing phases.", "r²SCAN can give a metal moments that are too large, or that the real one lacks, and can choose the wrong order."], "caution": "Some of these results are doubtful; see the notes after them.", "values": {"sites": {"Nb1": {"Vzz_1e21_V_per_m2": 0.68, "asymmetry": 0.0, "isotope": "93Nb", "quadrupole_coupling_size_MHz": 5.29, "highest_NQR_line_MHz": 0.882}, "Nb2": {"Vzz_1e21_V_per_m2": -1.34, "asymmetry": 0.0, "isotope": "93Nb", "quadrupole_coupling_size_MHz": 10.4, "highest_NQR_line_MHz": 1.73}, "Nb3": {"Vzz_1e21_V_per_m2": -0.34, "asymmetry": 0.0, "isotope": "93Nb", "quadrupole_coupling_size_MHz": 2.64, "highest_NQR_line_MHz": 0.44}, "Fe1": {"Vzz_1e21_V_per_m2": -4.89, "asymmetry": 0.0}, "Fe2": {"Vzz_1e21_V_per_m2": -5.1, "asymmetry": 0.0}, "Fe3": {"Vzz_1e21_V_per_m2": -5.12, "asymmetry": 0.04}, "Fe4": {"Vzz_1e21_V_per_m2": -4.45, "asymmetry": 0.22}, "Ir": {"Vzz_1e21_V_per_m2": 0.01}}}, "structure": {"cell": {"a": 4.824, "c": 23.741}, "sites": [["Nb", "3a", 0, 0, 0], ["Nb", "3a", 0, 0, 0.128], ["Nb", "3a", 0, 0, 0.5092], ["Fe", "3a", 0, 0, 0.3164], ["Fe", "3a", 0, 0, 0.8161], ["Fe", "9b", 0.166, 0.834, 0.3997], ["Fe", "9b", 0.1671, 0.8329, 0.8999], ["Ir", "3a", 0, 0, 0.6306]], "relaxed_in": "r²SCAN", "starting_structure": "a calculated one from the Open Quantum Materials Database"}, "ground_state": {"method": "r²SCAN", "program": "dft", "energy_above_hull_meV_per_atom": 83, "magnetic_order": "ferrimagnetic"}, "notes_on_the_results": {"notes": ["At Ir, a coarser mesh of k-points changes the gradient by 125%.", "By Löwdin's projections in the DFT code, Ir's d orbitals hold 8.01 electrons, and dxy + dx²−y² − (dxz + dyz)/2 − dz² is 0.00, with z along the axis of Vzz. These counts move charge from anions to cations, so they compare only between sites with like neighbours, and to about 0.03 electron. A positive imbalance makes Vzz more positive, but uneven p orbitals, which aren't counted, often outweigh it.", "The gradient at Ir is less sure than the known error says.", "At Nb1, Nb2, Nb3, Fe1, Fe2, Fe3 and Fe4, a coarser mesh of k-points may change the gradient by up to a quarter, or by 0.04 × 10²¹ V/m² where it is small.", "At Ir the asymmetry comes out as 0.00, with Vzz along c (towards a neighbouring Nb), and 191Ir's coupling and highest NQR line as 0.282 and 0.141 MHz. Only Vzz is given as a value, and it shows only that the gradient is near zero, since in a metal so small a one may be mostly the k-mesh's noise."]}, "run_times": {"this_property": ["r²SCAN single point with electric field gradients (12 atoms, 1,323 k-points, spin-polarised): 2.5 min on 16 vCPUs (Intel Xeon).", "r²SCAN single point with electric field gradients on a coarser k-mesh as a check (12 atoms, 500 k-points, spin-polarised): 7.3 min on 4 vCPUs (Intel Xeon).", "r²SCAN single point (12 atoms, 784 k-points, spin-polarised): 74 s on 16 vCPUs (AMD EPYC).", "Together these used 89 vCPU-minutes."]}}